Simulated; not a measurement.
{"formula": "CaZrO3", "space_group": "Pnma", "property": "a first look at the mean thermal expansion and, from orthorhombic up, each axis's", "method": {"name": "quasi-harmonic phonons in a learned potential, starting from the crystal as relaxed in r²SCAN", "program": "the learned potential PET-OMat", "settings": {"potential": "PET-OMat"}, "run_in": "PET-OMat", "by_quantity": ["bulk modulus: PET-OMat, Reuss's bound at 300 K, on a structure that the potential relaxed and DFT didn't", "Grüneisen parameter: PET-OMat, quasi-harmonic to first order, on a structure that the potential relaxed and DFT didn't, at 300 K", "heat capacity: PET-OMat, quasi-harmonic to first order, at constant pressure, on a structure that the potential relaxed and DFT didn't, at 300 K", "linear thermal expansion: PET-OMat, quasi-harmonic to first order, on a structure that the potential relaxed and DFT didn't, at 300 K; a mean over directions"], "in_general": "The potential, not DFT, relaxes the crystal, whose phonons are calculated with it pulled and pushed. Grüneisen's relation gives the expansion, at the volume of 0 K. A potential's phonons can change erratically with strain. Which axis expands most is often wrong. The potential gives the forces and stresses. Our own scripts relax the crystal and take its compliance and force constants by finite differences, phonopy interpolates those, and the scripts sum over the modes.", "caveats": ["The phonons are on a dense mesh, with the crystal pulled and pushed a little. The axes are those of its cell in Pnma, with a = 5.81, b = 8.07 and c = 5.62 Å. The values along them are very unsure: the length of our pulls alone can part two equivalent directions by 10 × 10⁻⁶/K, as it did when hcp Zr was treated as orthorhombic. It leaves out electrons, spins, defects, melting and other changes of phase, and any anharmonicity beyond the modes' shift with strain.", "This first-order formula was chosen here over the full quasi-harmonic one because it matched measured expansions better, and this crystal may have been among those compared."]}, "values": {"mean_linear_thermal_expansion_at_300_K_by_a_learned_potential_in_10⁻⁶/K": 12.2, "mean_linear_thermal_expansion_from_300_to_1000_K_by_a_learned_potential_in_10⁻⁶/K": null, "mean_Grüneisen_parameter_at_300_K_by_a_learned_potential": 2.08, "thermal_pressure_coefficient_at_300_K_by_a_learned_potential_in_MPa/K": 5.33, "Reuss_bulk_modulus_at_300_K_by_a_learned_potential_in_GPa": "142.2 (and 149.3 at 0 K without vibrations)", "heat_capacity_at_constant_pressure_at_300_K_by_a_learned_potential_in_J/(K·mol_of_atoms)": 21.0, "thermal_expansion_along_a_at_300_K_by_a_learned_potential_in_10⁻⁶/K": 7.1, "thermal_expansion_along_b_at_300_K_by_a_learned_potential_in_10⁻⁶/K": 18.6, "thermal_expansion_along_c_at_300_K_by_a_learned_potential_in_10⁻⁶/K": 11.0}, "structure": {"cell": {"a": 5.771, "b": 8.013, "c": 5.579}, "sites": [["Ca", "4c", 0.0516, 0.25, 0.4862], ["Zr", "4a", 0, 0, 0], ["O", "4c", 0.4583, 0.25, 0.6078], ["O", "8d", 0.2002, 0.5573, 0.6975]], "relaxed_in": "r²SCAN", "starting_structure": "a measured one from the Crystallography Open Database"}, "notes_on_the_results": {"notes": ["Thermal expansion, quasi-harmonic to first order, in the learned potential PET-OMat, which learned PBE. The potential itself relaxed the crystal, to 13.17 Å³ per atom, and every value here is for that structure, which DFT didn't relax. The phonons are on a dense mesh, with the crystal pulled and pushed a little. The axes are those of its cell in Pnma, with a = 5.81, b = 8.07 and c = 5.62 Å. The values along them are very unsure: the length of our pulls alone can part two equivalent directions by 10 × 10⁻⁶/K, as it did when hcp Zr was treated as orthorhombic. It leaves out electrons, spins, defects, melting and other changes of phase, and any anharmonicity beyond the modes' shift with strain.", "At 300 K the mean linear coefficient is 12.2 × 10⁻⁶/K: 7.1 along a, 18.6 along b and 11.0 along c. The mean coefficient is 6.0 at 100 K, 10.4 at 200 K, 13.1 at 400 K, 13.5 at 500 K and 13.9 at 700 K. By 1000 K its length along an axis has changed by over 1.7%, beyond which this first-order theory isn't trusted. At face value, and if the crystal stays solid, it gives an average of 13.7 from 300 to 1000 K, which isn't counted as a result. The modes and the stiffness are kept as at 0 K, so a real crystal's coefficient usually rises further when hot.", "At 300 K the coefficient is the mean Grüneisen parameter, 2.08, times the heat capacity, 2.56 J/(K cm³), over three times the bulk modulus, 145.3 GPa by Reuss's bound, all at the volume that zero-point motion gives at 0 K. The first two multiply to the thermal pressure coefficient, by which the pressure rises at fixed volume: 5.33 MPa/K.", "The lowest third of the modes, at 140 cm⁻¹ on average and with 37% of their kinetic energy on Ca, have a Grüneisen parameter of 2.47, and add 5.7 × 10⁻⁶/K to the mean coefficient. For the middle third (279 cm⁻¹, 58% on O) those are 1.99 and 4.1, and for the highest (493 cm⁻¹, 92% on O) 1.62 and 2.5.", "If the cell were held, the thermal pressure would grow by 4.62 along a, 6.33 along b and 4.90 along c, in MPa/K. The compliances that turn that into strain, at the volume of 0 K, are S₁₁ = 4.51, S₂₂ = 4.43, S₃₃ = 5.20, S₁₂ = −0.89, S₁₃ = −1.65 and S₂₃ = −1.09 per TPa.", "Zero-point motion changes the static crystal's volume by +0.85%, and warming to 300 K by a further +0.67%. That takes the bulk modulus from the static crystal's 149.3 GPa to 142.2. The heat capacity at 300 K is 20.5 J/(K·mol of atoms) at constant volume, and 21.0 at constant pressure."]}, "run_times": {"this_calculation": ["The learned potential PET-OMat, relaxation (20 atoms): 8 s on 4 vCPUs (Intel Xeon).", "The learned potential PET-OMat, relaxation, and quasi-harmonic phonons in supercells (20-atom unit cell): 3.5 min on 4 vCPUs (Intel Xeon).", "Together these used 15 vCPU-minutes."]}}